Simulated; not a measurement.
{"formula": "Ti2V5W5", "space_group": "P3m1", "property": "electric field gradients and quadrupole couplings", "method": {"name": "r²SCAN", "program": "dft", "known_error": "In our tests on 74 crystals, none a known magnet or with a U, 83 quadrupole couplings lay typically 10% from the measured ones, but small ones can be far off, and in four salts with nearly degenerate d orbitals Fe's Mössbauer splittings were mostly 1.6 to 3 times too large."}, "notes": ["The gradients are for atoms at rest. Vzz is the tensor's principal value of largest size. A coupling is the size of eQVzz/h, for the isotope's tabulated quadrupole moment Q (Stone, IAEA, INDC(NDS)-0833, 2021). A site's number counts its element's sites in the structure's order.", "Spin–orbit coupling is left out, which can move the gradients at and beside W. In our tests it moved some heavy elements' by next to nothing, and Bi's in Bi₂Se₃ by over half.", "We haven't compared a gradient at W1, W2, W3 and W4 with measurement, so the known error doesn't cover it.", "The gradients are those of the magnetic state, whose order, uneven filling of the orbitals or slight distortion can give a site a gradient or an asymmetry that the structure's symmetry forbids. Where it makes a site's atoms differ, the largest is given. An NQR line leaves out the hyperfine field of that order, which would split it.", "The remaining notes are on the crystal's structure and ground state.", "r²SCAN can give a metal moments that are too large, or that the real one lacks, and can choose the wrong order."], "caution": "Some of these results are doubtful; see the notes after them.", "structure": {"cell": {"a": 4.387, "c": 10.771}, "sites": [["Ti", "1a", 0, 0, 0], ["Ti", "1a", 0, 0, 0.4971], ["V", "1a", 0, 0, 0.2478], ["V", "1a", 0, 0, 0.7459], ["V", "1b", "1/3", "2/3", 0.4087], ["V", "1b", "1/3", "2/3", 0.6595], ["V", "1c", "2/3", "1/3", 0.0868], ["W", "1b", "1/3", "2/3", 0.1623], ["W", "1b", "1/3", "2/3", 0.9113], ["W", "1c", "2/3", "1/3", 0.3331], ["W", "1c", "2/3", "1/3", 0.5827], ["W", "1c", "2/3", "1/3", 0.8318]], "relaxed_in": "r²SCAN", "starting_structure": "a calculated one from the Alexandria database"}, "values": {"sites": {"Ti1": {"Vzz_1e21_V_per_m2": 0.23, "asymmetry": 0.0, "isotope": "49Ti", "quadrupole_coupling_size_MHz": 1.37, "highest_NQR_line_MHz": 0.293}, "Ti2": {"Vzz_1e21_V_per_m2": 0.48, "asymmetry": 0.0, "isotope": "49Ti", "quadrupole_coupling_size_MHz": 2.88, "highest_NQR_line_MHz": 0.617}, "V1": {"Vzz_1e21_V_per_m2": 2.0, "asymmetry": 0.0, "Vzz_axis": "along c (towards a neighbouring Ti)", "isotope": "51V", "quadrupole_coupling_size_MHz": 2.52, "highest_NQR_line_MHz": 0.539}, "V2": {"Vzz_1e21_V_per_m2": 0.82, "asymmetry": 0.0, "Vzz_axis": "along c (towards a neighbouring Ti)", "isotope": "51V", "quadrupole_coupling_size_MHz": 1.03, "highest_NQR_line_MHz": 0.22}, "V3": {"Vzz_1e21_V_per_m2": -0.27, "asymmetry": 0.0, "Vzz_axis": "along c (along its bonds to V and W)", "isotope": "51V", "quadrupole_coupling_size_MHz": 0.336, "highest_NQR_line_MHz": 0.072}, "V4": {"Vzz_1e21_V_per_m2": 0.52, "asymmetry": 0.0, "Vzz_axis": "along c (along its bonds to V and W)", "isotope": "51V", "quadrupole_coupling_size_MHz": 0.652, "highest_NQR_line_MHz": 0.14}, "V5": {"Vzz_1e21_V_per_m2": -0.44, "asymmetry": 0.0, "Vzz_axis": "along c (towards a neighbouring W)", "isotope": "51V", "quadrupole_coupling_size_MHz": 0.553, "highest_NQR_line_MHz": 0.118}, "W1": {"Vzz_1e21_V_per_m2": -0.76, "asymmetry": 0.0}, "W2": {"Vzz_1e21_V_per_m2": -3.59, "asymmetry": 0.0}, "W3": {"Vzz_1e21_V_per_m2": -0.7, "asymmetry": 0.0}, "W4": {"Vzz_1e21_V_per_m2": -10.0, "asymmetry": 0.0}, "W5": {"Vzz_1e21_V_per_m2": null}}}, "ground_state": {"method": "r²SCAN", "program": "dft", "energy_above_hull_meV_per_atom": 29, "magnetic_order": "ferrimagnetic"}, "notes_on_the_results": {"notes": ["In 10²¹ V/m², Vzz comes out as −0.09 (asymmetry 0.00) at W5. That isn't given as a value, since it changes much with the k-points.", "At V3, a coarser mesh of k-points changes the gradient by 7%.", "By Löwdin's projections, V1's d orbitals hold 3.94 electrons, and dxy + dx²−y² − (dxz + dyz)/2 − dz² is −0.01, with z along the axis of Vzz; V2's d orbitals hold 3.89 electrons, and dxy + dx²−y² − (dxz + dyz)/2 − dz² is −0.02, with z along the axis of Vzz; V4's d orbitals hold 3.96 electrons, and dxy + dx²−y² − (dxz + dyz)/2 − dz² is +0.04, with z along the axis of Vzz. These counts move charge from anions to cations, so they compare only between sites with like neighbours, and to about 0.03 electron. A positive imbalance makes Vzz more positive, but uneven p orbitals, which aren't counted, often outweigh it.", "At Ti1, Ti2, W1, W2, W3 and W4, a coarser mesh of k-points may change the gradient by up to a quarter, or by 0.04 × 10²¹ V/m² where it is small."]}, "run_times": {"this_property": ["r²SCAN single point with electric field gradients, 2 runs (12 atoms, spin-polarised): 59 s (605 k-points) and 95 s (1,125 k-points) on 16 vCPUs (AMD EPYC).", "r²SCAN single point (12 atoms, 576 k-points, spin-polarised): 58 s on 16 vCPUs (AMD EPYC).", "Together these used 57 vCPU-minutes."]}}